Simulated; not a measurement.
{"material": "Cu(111) on Ta-ended TaN(0001) (tungsten carbide structure)", "family": "metal films on conducting carbides and nitrides", "design": {"metal": "Cu(111)", "substrate": "theta-TaN(0001):Ta"}, "interface": "Cu(111) on Ta-ended TaN(0001) (tungsten carbide structure)", "metal_structure": "fcc", "model": "A clean film on a clean face, at 0 K. It is strained to a common cell with at least six of its atoms to a layer, and never to a smaller one or a multiple of that, even where the two lattices match, so it usually meets the face at many different sites. The work of adhesion is the work to part them, or twice the metal's surface energy if that is less. The contact angle follows from it by the Young–Dupré equation.", "method": "r²SCAN+rVV10 with PAW at 450 eV, in the DFT code. The learned potential PET-MAD searched for the face's reconstruction and the film's placing, and DFT relaxed the lowest that it found, with the ceramic's lower half held and the film's outer layers rigid. There is no dipole correction. Each material's crystal and surface energy, and an insulator's band edges, were calculated once beforehand, and aren't among this design's timed runs.", "check_against_measurements": {"summary": "The work of adhesion was compared with published wetting, mostly read at second hand (Samsonov 1980, Xiao 1996, Nicholas 1998, Frage 2002, and others). Nearly all is of liquid drops, whose works were divided by 0.78, the median ratio of the liquids' measured tensions to the calculated surface energies. Only six pairs on these crystals were scored, too few for a verdict. Changes between Ag, Cu, Co and Ni on TiN were 0.89 J/m² off, against 1.68 for predicting none. The one change of substrate was 2.7 J/m² off, against a single doubtful angle for Co on ZrN, so the least change is supported only for a change of metal. On TiN and TiC, Ag, Cu, Co and Sn came out 0.5 to 1.2 J/m² too high. Pairs that reacted in the laboratory or were disputed were left out, though some are allowed here, such as Co on TiC. The angle was not scored, and the height is unchecked. Those six are all on the rock salt structure. Two that were found later, Cu on Mo₂C and Ag on Ti₂SnC, were missed by 0.1 and 0.2 J/m². The second was calculated to wet fully, so its value is just twice silver's surface energy. The other structures are unchecked, as are films of Sb, Bi and compounds.", "properties": {"work of adhesion": {"bar": "missed, with an error in a change of 1.30 J/m² where at most 0.45 was allowed, on 4 independent changes where 8 were needed", "least_change_taken_as_resolved": "1.5 J/m²"}}}, "known_limit": "The work to part is the strained film's, while the metal's surface energy is the unstrained one. The contact angle, the cap on the work of adhesion and any interface energy therefore mix the two, and may be biased where the strain changes the film's area by over 5%, as it does in this cell. The size of that bias wasn't calculated.", "warnings": ["This face's ending names its highest atoms, or an ionic crystal's highest cation, which needn't make up its whole outer plane."], "work_of_adhesion_J_per_m2": 3.71, "work_to_part_J_per_m2": 4.52, "work_to_part_before_sides_relax_J_per_m2": 4.75, "work_to_part_by_PET_MAD_J_per_m2": 4.57, "given_back_as_sides_relax_J_per_m2": {"film": 0.22, "ceramic": 0.02}, "contact_angle_degrees": 0, "metal_surface_energy_J_per_m2": 1.85, "ceramic_surface_energy_mean_of_both_faces_J_per_m2": 4.51, "first_layer_above_highest_ceramic_atom_angstrom": 2.24, "first_layer_to_nearest_ceramic_atom": {"Cu–Ta": {"least_angstrom": 2.49, "mean_angstrom": 2.59, "film_atoms": 9, "film_atoms_near_the_least": 9, "near_means_within_angstrom": 0.35}, "Cu–N": {"least_angstrom": 3.68, "mean_angstrom": 3.84, "film_atoms": 9, "film_atoms_near_the_least": 9, "near_means_within_angstrom": 0.35}}, "in_the_top_angstrom_of_a_cell_of_the_bare_face": "1 Ta", "area_angstrom2": 52.0, "film_principal_strains": [0.0262, 0.0262], "angle_as_laid_between_film_shortest_in_plane_bond_and_face_shortest_repeat_degrees": 19.1, "k_mesh": [4, 4, 1], "crystals": ["TaN is indexed in P-6m2, with a = 2.930 Å, c = 2.880 Å, as DFT relaxed it. It started from the Crystallography Open Database's entry 1538016, which PET-MAD relaxed first."], "structure_relaxed_by_PET_MAD": {"cell_angstrom": [[-1.465, 7.612, 0.0], [-7.325, 2.537, 0.0], [0.0, 0.0, 26.336]], "elements": ["Ta", "Ta", "Ta", "Ta", "Ta", "Ta", "Ta", "N", "N", "N", "N", "N", "N", "N", "Ta", "Ta", "Ta", "Ta", "Ta", "Ta", "Ta", "N", "N", "N", "N", "N", "N", "N", "Ta", "Ta", "Ta", "Ta", "Ta", "Ta", "Ta", "N", "N", "N", "N", "N", "N", "N", "Cu", "Cu", "Cu", "Cu", "Cu", "Cu", "Cu", "Cu", "Cu", "Cu", "Cu", "Cu", "Cu", "Cu", "Cu", "Cu", "Cu", "Cu", "Cu", "Cu", "Cu", "Cu", "Cu", "Cu", "Cu", "Cu", "Cu", "Cu", "Cu", "Cu", "Cu", "Cu", "Cu", "Cu", "Cu", "Cu"], "positions_angstrom": [[-7.325, 7.62, 12.385], [-4.425, 7.581, 12.399], [-5.85, 5.07, 12.386], [-2.889, 5.058, 12.395], [-4.395, 2.535, 12.374], [-1.479, 2.535, 12.389], [-7.327, 2.581, 12.397], [-2.93, 3.38, 10.921], [-7.326, 5.92, 10.93], [-1.47, 0.846, 10.926], [-5.857, 3.387, 10.921], [-1.466, 5.924, 10.925], [-5.865, 8.458, 10.922], [-4.393, 5.917, 10.924], [-7.325, 7.613, 9.49], [-4.394, 7.612, 9.494], [-5.86, 5.077, 9.49], [-2.93, 5.077, 9.493], [-4.395, 2.538, 9.489], [-1.464, 2.538, 9.491], [-0.001, 0.001, 9.494], [-2.93, 3.383, 8.089], [-7.325, 5.92, 8.089], [-1.465, 0.846, 8.089], [-5.86, 3.383, 8.089], [-1.465, 5.92, 8.089], [-5.86, 8.458, 8.089], [-4.395, 5.92, 8.089], [-7.324, 7.612, 6.539], [-4.395, 7.612, 6.539], [-5.86, 5.074, 6.539], [-2.93, 5.074, 6.539], [-4.394, 2.537, 6.539], [-1.465, 2.537, 6.539], [-7.324, 2.537, 6.539], [-2.929, 3.384, 5.5], [-7.324, 5.921, 5.5], [-1.464, 0.846, 5.5], [-5.859, 3.384, 5.5], [-1.464, 5.921, 5.5], [-5.859, 8.458, 5.5], [-4.394, 5.921, 5.5], [-11.795, 13.063, 14.629], [-9.152, 12.106, 14.692], [-14.224, 13.772, 14.627], [-11.094, 10.654, 14.772], [-8.861, 9.374, 14.778], [-13.686, 11.321, 14.64], [-12.516, 15.666, 14.737], [-9.932, 14.594, 14.69], [-14.772, 16.542, 14.68], [-12.768, 14.126, 16.724], [-10.307, 13.234, 16.739], [-15.146, 15.012, 16.744], [-12.283, 11.624, 16.739], [-9.752, 10.741, 16.789], [-14.699, 12.443, 16.735], [-13.274, 16.75, 16.776], [-10.86, 15.76, 16.789], [-15.737, 17.542, 16.746], [-13.734, 15.267, 18.781], [-11.293, 14.421, 18.781], [-8.851, 13.575, 18.781], [-13.246, 12.73, 18.781], [-10.804, 11.884, 18.781], [-8.363, 11.038, 18.781], [-12.758, 10.192, 18.781], [-10.316, 9.346, 18.781], [-7.874, 8.501, 18.781], [-11.781, 13.012, 20.836], [-9.339, 12.166, 20.836], [-14.222, 13.857, 20.836], [-11.293, 10.474, 20.836], [-8.851, 9.628, 20.836], [-13.734, 11.32, 20.836], [-12.269, 15.549, 20.836], [-9.828, 14.703, 20.836], [-14.711, 16.395, 20.836]]}, "structure_relaxed_by_DFT": {"cell_angstrom": [[-1.465, 7.612, 0.0], [-7.325, 2.537, 0.0], [0.0, 0.0, 26.336]], "elements": ["Ta", "Ta", "Ta", "Ta", "Ta", "Ta", "Ta", "N", "N", "N", "N", "N", "N", "N", "Ta", "Ta", "Ta", "Ta", "Ta", "Ta", "Ta", "N", "N", "N", "N", "N", "N", "N", "Ta", "Ta", "Ta", "Ta", "Ta", "Ta", "Ta", "N", "N", "N", "N", "N", "N", "N", "Cu", "Cu", "Cu", "Cu", "Cu", "Cu", "Cu", "Cu", "Cu", "Cu", "Cu", "Cu", "Cu", "Cu", "Cu", "Cu", "Cu", "Cu", "Cu", "Cu", "Cu", "Cu", "Cu", "Cu", "Cu", "Cu", "Cu", "Cu", "Cu", "Cu", "Cu", "Cu", "Cu", "Cu", "Cu", "Cu"], "positions_angstrom": [[-7.322, 7.623, 12.365], [-4.438, 7.581, 12.38], [-5.85, 5.067, 12.366], [-2.885, 5.049, 12.375], [-4.396, 2.538, 12.336], [-1.484, 2.539, 12.368], [-7.318, 2.594, 12.38], [-2.928, 3.382, 10.904], [-7.325, 5.921, 10.922], [-1.475, 0.844, 10.923], [-5.857, 3.388, 10.905], [-1.461, 5.932, 10.92], [-5.862, 8.456, 10.906], [-4.386, 5.912, 10.92], [-7.325, 7.612, 9.489], [-4.393, 7.61, 9.492], [-5.859, 5.076, 9.489], [-2.928, 5.077, 9.491], [-4.394, 2.537, 9.48], [-1.464, 2.536, 9.49], [-0.002, 0.0, 9.492], [-2.93, 3.383, 8.089], [-7.325, 5.92, 8.089], [-1.465, 0.846, 8.089], [-5.86, 3.383, 8.089], [-1.465, 5.92, 8.089], [-5.86, 8.458, 8.089], [-4.395, 5.92, 8.089], [-7.324, 7.612, 6.539], [-4.395, 7.612, 6.539], [-5.86, 5.074, 6.539], [-2.93, 5.074, 6.539], [-4.394, 2.537, 6.539], [-1.465, 2.537, 6.539], [-7.324, 2.537, 6.539], [-2.929, 3.384, 5.5], [-7.324, 5.921, 5.5], [-1.464, 0.846, 5.5], [-5.859, 3.384, 5.5], [-1.464, 5.921, 5.5], [-5.859, 8.458, 5.5], [-4.394, 5.921, 5.5], [-11.818, 13.116, 14.556], [-9.145, 12.134, 14.63], [-14.265, 13.732, 14.555], [-11.058, 10.693, 14.703], [-8.859, 9.324, 14.71], [-13.636, 11.312, 14.568], [-12.576, 15.675, 14.662], [-9.921, 14.573, 14.622], [-14.801, 16.541, 14.617], [-12.782, 14.134, 16.632], [-10.317, 13.234, 16.652], [-15.144, 15.012, 16.659], [-12.275, 11.632, 16.65], [-9.744, 10.742, 16.706], [-14.699, 12.431, 16.644], [-13.277, 16.762, 16.69], [-10.87, 15.753, 16.704], [-15.742, 17.548, 16.66], [-13.735, 15.261, 18.68], [-11.293, 14.415, 18.68], [-8.852, 13.569, 18.68], [-13.246, 12.723, 18.68], [-10.805, 11.878, 18.68], [-8.363, 11.032, 18.68], [-12.758, 10.186, 18.68], [-10.316, 9.34, 18.68], [-7.875, 8.494, 18.68], [-11.782, 13.005, 20.736], [-9.34, 12.16, 20.736], [-14.223, 13.851, 20.736], [-11.293, 10.468, 20.736], [-8.852, 9.622, 20.736], [-13.735, 11.314, 20.736], [-12.27, 15.542, 20.736], [-9.828, 14.697, 20.736], [-14.711, 16.388, 20.736]]}, "work_of_adhesion_is_capped": "The calculated work to part is larger than the metal's own work of cohesion, so the work of adhesion is the latter. The work to part is the interface's, and a margin of under about 0.1 J/m² doesn't settle which would break first.", "run_times": ["search of a film's placings with PET-MAD (78 atoms): 44 s on 16 vCPUs (Intel Xeon).", "r²SCAN+rVV10 relaxation of a slab, 5 runs (36 to 78 atoms): 48 to 445 s each on 16 vCPUs (Intel Xeon)."]}